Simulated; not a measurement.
{"property": "core-level binding energies and their shifts (XPS)", "surface": "bare amorphous Al₂O₃", "species": "SiMe3Cl (chlorotrimethylsilane), after a reaction on the surface. It is split into C3H9Si (bonded to the surface's O) and Cl (bonded to the surface's Al). Within the adsorbate 1 Si–Cl bond opened.", "structure_from": "r²SCAN+rVV10 in our DFT code relaxed it, after a search with a learned potential. That search was for the whole adsorbate and met this product on the way, so other products may lie lower, and the barrier to it wasn't calculated. In that functional it lies at -2.39 eV from the clean slab and the free adsorbate.", "series": ["Core levels of the products of the adsorption of SiMe3Cl on bare Al₂O₃, changing its form and face", "Core levels of the products of the adsorption of SiMe3Cl on amorphous Al₂O₃, changing how the surface is ended"], "slab": "The slab was cut from a glass that the learned potential PET-MAD-S 1.6 quenched from the melt, and that r²SCAN+rVV10 relaxed to zero stress. Its lower part is held, and carries three split water molecules. That potential placed the water, and annealed the slab, and r²SCAN+rVV10 then chose among several forms. Here its cell has 36 Al, 57 O, 15 H, Si, 3 C and Cl in all, on 1.11 nm², which makes 0.90 of the added species per nm². This is one patch of 1.1 nm² of one glass, whose sites differ from each other and from other patches'.", "definition": "A binding energy is the energy that takes one electron out of that atom's core shell, with the other electrons relaxed and the nuclei held, as in the main line of an X-ray photoelectron spectrum (XPS). It counts from the clean face's vacuum level, with the substrate's own lines held where they are on the clean face, as spectra are aligned in practice. A measured spectrum counts from the sample's Fermi level, and so lies several eV lower, so it's the distances between the lines here, the substrate's included, that compare with one. A shift is this line less the other, so that a positive one is a higher binding energy. Its initial-state part is the change in the depth of the shell's Kohn–Sham level without a hole, and its final-state part is the rest, which is negative where the hole is better screened. Satellites, multiplets and vibrations are left out.", "method": "Plane-wave PAW DFT in VASP 6.6.1, in r²SCAN, HSE06 and PBEsol, all on that one structure, with a cutoff of 450 eV, real-space projectors, Gaussian smearing of 0.05 eV, the Γ point, and the Coulomb kernel cut off across the vacuum. The PAW files are Al_GW, O, H, Si_GW, C and Cl_GW. Each energy is the difference of two self-consistent total energies, with and without the hole (ΔSCF). The hole is spherical and has no spin, and the rest of the core is frozen. The runs have no spin. The electron leaves the slab. Our own classical correction turns the thin slab, with a hole in every cell, into a thick solid with one hole. It treats the hole as a charge in a layered dielectric (after Komsa and Pasquarello, Phys. Rev. Lett. 110, 095505, 2013), whose permittivity is the slab's own answer to a field in r²SCAN. With a hole the bands' fillings are held, with few or no empty bands, so VASP's warnings of too few bands and of their order are expected. The energy is minimised until a step gains under 3 meV, or for at most 16 steps (twice, if those still gain over 30), in PBEsol from the ground state's orbitals, and then in each other functional from the last one's. That aims at the state which grows out of the ground state, though where the hole pulls an empty level down, electrons can drift into it. Charges are Bader's, from critic2, and count the hole's own. They're only a rough guide to a shift, since a hole makes its atom's basin swell, and the border between two atoms of one element moves easily. So a species' gain of Bader electrons overstates what the hole draws from the slab, most of all where its atom is bonded to the surface. A bond here is a distance within about 0.4 Å of the sum of two covalent radii. For H that is 0.3 Å, so a line's fragment may be named without an H that bridges to the surface.", "scale": "The calculation gives only differences, so each functional is made to match one measured line of each element, which no shift depends on: Si 2p3/2 at 107.1 eV in SiH4 gas (our estimate from the 107.3 eV that Ozaki et al., 2016 give for Si 2p, which we take for the doublet's centre); Cl 2p3/2 at 207.39 eV in HCl gas (as given by Beach, 1985); C 1s at 290.84 eV in CH4 gas (as given by Wang and Chong, 2025); O 1s at 539.9 eV in H2O gas (as given by Ozaki et al., 2016); Al 2p3/2 at 72.7 eV from the Fermi level in aluminium (as given by Preobrajenski et al., 2021), with HSE06 made to match r²SCAN on AlCl3 gas instead. ", "known_errors": "Our lab check was on OH, water and small molecules on oxides, half of them on TiO₂. r²SCAN missed 14 measured shifts between two lines of one element in one sample by 0.30 eV on average, or 11% of their mean size (HSE06 by 0.31 eV and PBEsol by 0.29 eV), and by 1.1 at most, and had the right sign in 14 of the 14 of 0.2 eV or more. It missed 4 distances between lines of unlike elements by 0.34 eV on average, or 0.16% (HSE06 by 0.26 eV and PBEsol by 0.53 eV), and by 0.5 at most. That met our own marks. It had no case like this one, with such a species on this sort of substrate, so these values' errors may be larger. The scale of Al is set in a metallic crystal, and carries over to other materials less well. On such scales r²SCAN's binding energies of gases were off from measurements by -0.1 to +0.1 eV for Sn, -1.2 to -0.3 eV for Ti, -1.1 to -0.3 eV for Cr, +0.3 to +0.4 eV for Fe and +0.2 to +0.9 eV for Co (at most 0.3%), and no other element was tested. A distance between such a line and another element's has that error too, and shifts between like compounds should be surer. On the molecules by which we chose the PAW files, r²SCAN's shifts differed on average from those of all-electron PySCF, whose whole core relaxes, by 0.18 eV for Si (7%; 6 molecules; 0.11 eV in the final-state part alone), 0.09 eV for Cl (3%; 7 molecules; 0.03 eV in the final-state part alone), 0.05 eV for C (1%; 10 molecules; 0.03 eV in the final-state part alone), 0.03 eV for O (2%; 8 molecules; 0.05 eV in the final-state part alone) and 0.15 eV for Al (6%; 6 molecules; 0.09 eV in the final-state part alone). In tests on a few insulators and semiconductors, a line moved by 0.03 eV on average and 0.16 at most with the holes twice as far apart, at the same coverage (21 holes, in PBEsol); by 0.03 eV on average and 0.10 at most with a thicker slab (9 holes, in PBEsol); by 0.01 eV on average and 0.08 at most with a finer k-mesh (15 holes, in PBEsol); by 0.03 eV on average and 0.13 at most with a cutoff of 600 eV and exact projectors (9 holes, in r²SCAN). Between our thin slabs of one compound, the distance of the substrate's own lines from each other varies by up to about 0.4 eV (0.7 in SrTiO₃). No shift of a surface species from a free molecule was checked against measurements, and such a one also has the error of the face's vacuum level. The lines are for this coverage, and include the field of the species in the other cells. In three PBEsol tests outside metals, a quarter of the coverage moved a line by 0.14 to 0.37 eV, or 14 to 27% of the species' change to the vacuum level. A line also depends on its structure: bonds 0.02 Å shorter moved one molecule's Hf 4f by 0.22 eV.", "substrate": {"about": "Its own lines are of a hole on one atom near the clean slab's middle, which is only 4 Å under its outermost atoms, moved by their initial-state shifts to the mean of that element's atoms there.", "binding_energy_eV": {"Al 2p3/2": {"r²SCAN": 80.01, "HSE06": 79.96, "PBEsol": 79.77}, "O 1s": {"r²SCAN": 536.87, "HSE06": 536.83, "PBEsol": 536.89}}, "standard_deviation_of_those_atoms'_levels_in_r²SCAN_eV": {"Al": 0.31, "O": 0.49}, "electronic_permittivity_in_the_slab's_middle_in_r²SCAN": 2.8, "change_of_the_vacuum_level_from_the_clean_face's_in_r²SCAN_eV": -0.3}, "lines": [{"line": "Si 2p3/2", "atom": "Si1", "which_is": "Si in C3H9Si, bonded to 3 C, and to O of the surface", "atoms_like_it_with_itself": 1, "bond_lengths_ang": {"C": [1.86, 1.86, 1.86], "surface O": [1.72]}, "height_over_the_clean_face's_outermost_heavy_atom_ang": 1.6, "binding_energy_eV": {"r²SCAN": 106.65, "HSE06": 106.68, "PBEsol": 106.58}, "shifts": [{"from": "free SiMe3Cl's Si bonded to 3 C and Cl", "eV": {"r²SCAN": -0.26, "HSE06": -0.27, "PBEsol": -0.32}, "initial-state_part_in_r²SCAN_eV": 0.4, "final-state_part_in_r²SCAN_eV": -0.66}], "in_r²SCAN": {"bader_charge_without_and_with_the_hole_e": [2.88, 2.12], "species'_gain_of_bader_electrons_with_the_hole": 0.21, "correction_for_the_hole's_images_already_included_eV": 3.1}}, {"line": "Cl 2p3/2", "atom": "Cl2", "which_is": "Cl, bonded to Al of the surface", "atoms_like_it_with_itself": 1, "bond_lengths_ang": {"surface Al": [2.14]}, "height_over_the_clean_face's_outermost_heavy_atom_ang": 1.7, "binding_energy_eV": {"r²SCAN": 204.41, "HSE06": 204.4, "PBEsol": 204.41}, "shifts": [{"from": "free SiMe3Cl's Cl bonded to Si", "eV": {"r²SCAN": -0.91, "HSE06": -0.9, "PBEsol": -0.91}, "initial-state_part_in_r²SCAN_eV": -0.11, "final-state_part_in_r²SCAN_eV": -0.8}], "in_r²SCAN": {"bader_charge_without_and_with_the_hole_e": [-0.82, 0.01], "species'_gain_of_bader_electrons_with_the_hole": 0.12, "correction_for_the_hole's_images_already_included_eV": 3.03}}, {"line": "C 1s", "atom": "C3", "which_is": "C in C3H9Si, bonded to 3 H and Si", "atoms_like_it_with_itself": 3, "bond_lengths_ang": {"H": [1.09, 1.09, 1.09], "Si": [1.86]}, "height_over_the_clean_face's_outermost_heavy_atom_ang": 1.9, "binding_energy_eV": {"r²SCAN": 289.63, "HSE06": 289.67, "PBEsol": 289.64}, "shifts": [{"from": "free SiMe3Cl's C bonded to 3 H and Si", "eV": {"r²SCAN": -0.51, "HSE06": -0.5, "PBEsol": -0.55}, "initial-state_part_in_r²SCAN_eV": 0.28, "final-state_part_in_r²SCAN_eV": -0.79}], "in_r²SCAN": {"bader_charge_without_and_with_the_hole_e": [-0.79, -1.42], "species'_gain_of_bader_electrons_with_the_hole": 0.07, "range_of_the_like_atoms'_initial-state_shifts_from_this_one_eV": [-0.1, 0.09], "correction_for_the_hole's_images_already_included_eV": 3.11}}, {"line": "O 1s", "atom": "O4", "which_is": "surface O bonded to 2 Al, and to Si of the species", "atoms_like_it_with_itself": 1, "bond_lengths_ang": {"Al": [1.83, 1.93], "species Si": [1.72]}, "height_over_the_clean_face's_outermost_heavy_atom_ang": 0.1, "binding_energy_eV": {"r²SCAN": 537.74, "HSE06": 537.69, "PBEsol": 537.73}, "shifts": [{"from": "the substrate's own line", "eV": {"r²SCAN": 0.87, "HSE06": 0.87, "PBEsol": 0.84}, "initial-state_part_in_r²SCAN_eV": 0.85, "final-state_part_in_r²SCAN_eV": 0.02}], "in_r²SCAN": {"bader_charge_without_and_with_the_hole_e": [-1.67, -0.96], "correction_for_the_hole's_images_already_included_eV": 2.92}}, {"line": "Al 2p3/2", "atom": "Al5", "which_is": "surface Al bonded to 3 O, and to Cl of the species", "atoms_like_it_with_itself": 1, "bond_lengths_ang": {"O": [1.72, 1.78, 1.83], "species Cl": [2.14]}, "height_over_the_clean_face's_outermost_heavy_atom_ang": -0.1, "binding_energy_eV": {"r²SCAN": 80.04, "HSE06": 80.0, "PBEsol": 79.82}, "shifts": [{"from": "the substrate's own line", "eV": {"r²SCAN": 0.02, "HSE06": 0.03, "PBEsol": 0.05}, "initial-state_part_in_r²SCAN_eV": -0.11, "final-state_part_in_r²SCAN_eV": 0.13}], "in_r²SCAN": {"bader_charge_without_and_with_the_hole_e": [2.46, 2.86], "correction_for_the_hole's_images_already_included_eV": 2.87}}], "agreement_of_the_functionals": {"shifts_whose_sign_they_agree_on": 4, "shifts_whose_sign_they_disagree_on": 0, "other_shifts_within_0.1_eV_of_zero_in_one_or_more": 1, "their_mean_span": "0.04 eV, or 7% of the shifts' mean size"}, "clean_face's_top_atoms'_binding_energies_in_r²SCAN_eV": ["O bonded to 3 Al, 0.7 Å deep: 536.45", "O bonded to 3 Al, 1.3 Å deep: 537.56", "Al bonded to 4 O, 1.8 Å deep: 80.06", "O bonded to 2 Al, 1.2 Å deep: 535.84", "O bonded to 2 Al, 0.9 Å deep: 536.95", "Al bonded to 5 O, 0.9 Å deep: 79.80", "Al bonded to 5 O, 2.2 Å deep: 80.39", "Al bonded to 3 O, 0.5 Å deep: 79.98"], "structure": {"about": "In Å, with z along the outward normal. The atoms with lines are numbered, and the rest of the species and the slab's nearest atoms follow.", "cell_ang": [[10.363, 0.0, 0.0], [-0.074, 10.699, 0.0], [0.0, 0.0, 24.0]], "atoms": ["Si1 0.00 0.00 0.00", "Cl2 3.46 -1.06 0.03", "C3 0.97 1.56 0.31", "O4 0.58 -0.64 -1.49", "Al5 2.39 -0.58 -1.77", "H 0.59 2.03 1.22", "H 2.04 1.39 0.45", "H 0.84 2.27 -0.51", "C 0.18 -1.32 1.30", "H -0.37 -2.22 1.00", "H 1.21 -1.60 1.48", "H -0.26 -0.97 2.24", "C -1.81 0.42 -0.09", "H -2.46 -0.44 -0.27", "H -2.08 0.80 0.91", "H -2.06 1.19 -0.82", "O 3.14 0.76 -2.55", "O 2.87 -1.87 -2.91", "Al -0.51 -1.74 -2.64", "O 8.66 -0.35 -2.89", "O 8.44 2.42 -3.14", "O 0.50 -3.17 -2.29", "O 10.70 4.26 -2.48", "O 0.36 -1.57 -4.20", "Al 4.55 -2.03 -3.32", "Al 1.71 -2.79 -3.85", "Al 4.79 0.97 -3.02", "Al 9.09 0.92 -3.93", "Al 7.27 -1.34 -3.35", "O 10.73 1.64 -3.93", "O 5.68 -0.67 -2.83", "Al 9.96 3.21 -3.58", "O 8.25 -2.76 -2.80", "O 2.27 -0.10 -5.27"]}, "run_times": ["the ground state of a slab in VASP, in PBEsol and then r²SCAN and then HSE06, with its answer to a field (113 atoms): 655 s on 16 vCPUs (AMD EPYC).", "a core hole of a slab in VASP, in PBEsol and then r²SCAN and then HSE06, 5 runs (113 atoms): 386 to 474 s each on 16 vCPUs (AMD EPYC, Intel Xeon)."]}